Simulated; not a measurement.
{"formula": "KPuI6", "space_group": "R-3", "property": "effective masses", "method": {"name": "r²SCAN+rVV10 without spin–orbit coupling or phonons, as the bare bands' conductivity masses, averaged over each edge's carriers at 300 K", "program": "The DFT code and BoltzTraP2 26.3.1"}, "notes": ["A carrier's mass is the harmonic mean over directions.", "The distance to the next band is the least at one k-point, among the states within 0.1 eV of the edge.", "The masses are averaged over magnetic domains.", "The moments are held in their order, which a real crystal may have lost at 300 K. Another order, even of nearly the same energy, can halve or double a heavy mass.", "In reality an actinide's 5f bands are much changed by spin–orbit coupling and by correlation, which are left out, so the figures for any edge that is made of them are only a rough guide.", "The remaining notes are on the crystal's structure and ground state.", "A partly filled 5f shell has several states in r²SCAN, and a calculation can end in one that is up to 0.1 eV per atom above the lowest, with another gap and another ranking of the magnetic orders.", "r²SCAN puts the filled 5f levels of plutonium too high and the empty ones too low, so the real gap may be much wider than r²SCAN's, as it was by 1.5 to 2 eV in our tests of three dioxides.", "r²SCAN+rVV10 can choose the wrong magnetic order, or give one to a crystal that really has none."], "caution": "Some of these results are doubtful; see the notes after them.", "structure": {"cell": {"a": 7.657, "c": 21.152}, "sites": [["K", "3a", 0, 0, 0], ["Pu", "3b", 0, 0, 0.5], ["I", "18f", -0.0061, 0.3828, 0.0876]], "relaxed_in": "r²SCAN+rVV10", "starting_structure": "a calculated one from the Alexandria database"}, "values": {"electron_mass_mₑ": 5.7, "electron_masses_by_direction_mₑ": {"in the ab plane": 5.4, "along c": 6.4}, "electron_density_of_states_mass_mₑ": 6.2, "effective_density_of_conduction_states_at_300_K_per_cm3": 3.8e+20, "distance_to_the_next_conduction_band_of_its_spin_eV": 0.0, "hole_mass_mₑ": 7.7, "hole_masses_by_direction_mₑ": {"in the ab plane": 8.7, "along c": 6.2}, "hole_density_of_states_mass_mₑ": 9.8, "effective_density_of_valence_states_at_300_K_per_cm3": 7.7e+20, "distance_to_the_next_valence_band_of_its_spin_eV": 0.0}, "ground_state": {"method": "r²SCAN+rVV10", "program": "dft", "energy_above_hull_meV_per_atom": 140, "magnetic_order": "antiferromagnetic"}, "notes_on_the_results": {"notes": ["The magnetic cell is twice as large as the crystal's primitive cell. That folds the bands, so the next band can be the same one, brought from another wavevector.", "The remaining notes are on the crystal's structure and ground state.", "The ground state's moments on plutonium are the spins alone, without the orbital moments that spin–orbit coupling brings. The real moments on plutonium, and their order, may be quite different, or they may vanish.", "In its magnetic order, a distortion strains the crystal by up to 0.4% and shifts atoms by up to 0.01 Å, which is averaged out in the structure that is given."], "on_the_method": {"known_error": "We have no test on magnets or on bands as narrow as its electrons' and holes', whose masses depend strongly on the functional, and whose real carriers often hop as small polarons."}}, "run_times": {"this_property": ["r²SCAN+rVV10 single point with band energies, with its SCF unconverged, 5 runs (16 atoms, 64 k-points, spin-polarised): from 8.2 min (bands at 285 k-points) to 13 min (bands at 37 k-points) on 16 vCPUs (Intel Xeon), summing to 52 min.", "r²SCAN+rVV10 single point with band energies, 5 runs (16 atoms, 64 k-points, spin-polarised): from 10 min (bands at 285 k-points) to 22 min (bands at 320 k-points) on 32 vCPUs (Intel Xeon), summing to 78 min.", "BoltzTraP2, band interpolation and Boltzmann transport (16 atoms, 26 bands, 559 irreducible k-points): 6 s on 4 vCPUs (AMD EPYC).", "Together these used 55 vCPU-hours."]}}